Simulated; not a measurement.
{"formula": "K5AuP2", "space_group": "P6_3/mmc", "property": "point defect", "of": {"defect": "C on P's site"}, "method": {"name": "HSE06 supercell at one k-point, with the atoms held where r²SCAN+rVV10 left them after a search in PBEsol, and corrected for its size", "program": "VASP 6.6.1, with our DFT code for the band gap and the permittivities, and pydefect 0.10.1 for the correction"}, "notes": ["Charges from +1 to −1 were calculated, in a supercell of 48 atoms whose images lie 9.7 Å apart. There, at one mean-value k-point, away from Γ, VASP relaxed eight defect structures with PBEsol, and then, with r²SCAN+rVV10, the best at each charge that the defect held. A relaxation stops, often at its first step in the second functional, once it is predicted to gain under 4 meV more in the first or 8 meV in the second, and that gain is counted. One that runs out of steps may have up to 50 meV left. The size correction (after Kumagai and Oba) uses a static permittivity of 7.5 to 19.8 by axis.", "VASP then ran HSE06 on four of the defect's structures and on the perfect cell, with the atoms held. Those are the states that were stable in r²SCAN or might become so, and the hybrid hasn't tested any other charge. The valence-band top is the perfect cell's highest level, moved by r²SCAN's step from its k-point to the true top, and the gap of 1.2 eV is HSE06's by our DFT code. These values leave out spin–orbit coupling, which hardly changes the ground state's gap.", "Each charge's spin was chosen at a k-point that splits degenerate levels, and in PBEsol unless another came close there, so a higher one may be the true one. Only the nearest neighbours are listed, so longer bonds may be left out."], "caution": "The crystal's structure or ground state is in some doubt; see the notes after the results.", "structure": {"cell": {"a": 5.597, "c": 18.645}, "sites": [["K", "2c", "1/3", "2/3", 0.25], ["K", "4e", 0, 0, 0.1466], ["K", "4f", "1/3", "2/3", 0.049], ["Au", "2d", "1/3", "2/3", 0.75], ["P", "4f", "1/3", "2/3", 0.6221]], "relaxed_in": "r²SCAN+rVV10", "starting_structure": "a measured one from the Crystallography Open Database"}, "values": {"host_band_gap_eV": 1.23, "stable_charges": [1, 0], "transition_levels": [{"charges": "+1/0", "above_valence_band_eV": 0.63, "below_conduction_band_eV": 0.6}]}, "ground_state": {"method": "r²SCAN+rVV10", "program": "our DFT code", "energy_above_hull_meV_per_atom": 0, "magnetic_order": "none"}, "notes_on_the_results": {"notes": ["As the Fermi level rises through the gap, the defect's charge goes from +1 to 0. (+1/0) lies 0.63 eV above the valence-band top and 0.60 eV below the conduction-band bottom. No negative state was found to be stable in the gap (though the crossing (0/−1) lies only 0.17 eV inside the conduction band).", "Counting from the valence-band top, the study from r²SCAN+rVV10's energies, in the same gap, has (+1/0) at 0.60 eV.", "At a charge of 0, with one unpaired electron and 56% of the atoms' spin on one C, it has 1 Au at 1.99 Å and 4 K at 2.97 to 3.22 Å, where P had 1 Au at 2.38 Å and 4 K at 3.19 to 3.26 Å. At a charge of +1, with two unpaired electrons and 56% of the atoms' spin on one C, it has 1 Au at 1.98 Å and 4 K at 3.08 to 3.18 Å, where P had 1 Au at 2.38 Å and 4 K at 3.19 to 3.26 Å.", "The remaining notes are on the crystal's structure and ground state.", "At its size, the gap in r²SCAN+rVV10 is typically 20 to 40% too narrow, by our tests, and can be under half the real one."], "on_the_method": {"known_error": "Only two deep acceptors' levels were checked, which were 0.06 and 0.13 eV deeper than measured."}}, "run_times": {"this_property": ["Our DFT code, r²SCAN single point, 2 runs (16 atoms): 14 s (32 k-points) and 22 s (98 k-points) on 4 vCPUs (AMD EPYC).", "Our DFT code, r²SCAN single point with band energies (16 atoms, 72 k-points, bands at 47 k-points): 10 s on 16 vCPUs (AMD EPYC).", "Our DFT code, r²SCAN single point with band energies (16 atoms, 72 k-points, bands at 8 k-points): 22 s on 4 vCPUs (AMD EPYC).", "Our DFT code, HSE06 single point with band energies (16 atoms, 50 k-points, bands at 1 k-point): 73 s on 32 vCPUs (AMD EPYC).", "Our DFT code, r²SCAN single point with band energies (16 atoms, 54 k-points, bands at 4 k-points): 12 s on 4 vCPUs (AMD EPYC).", "Our DFT code, r²SCAN DFPT Γ-point phonons, permittivity and Born charges with their ground state (16 atoms, 72 k-points, further k-points of its own for the field's response): 91 s on 16 vCPUs (AMD EPYC).", "Our DFT code, r²SCAN DFPT Γ-point phonons with their ground state (16 atoms, 243 k-points): 1.7 min on 16 vCPUs (AMD EPYC).", "pydefect, finite-size charge corrections, 15 runs: 2 to 3 s each on 4 vCPUs, summing to 36 s.", "Its runs, timed or not, include those on the perfect crystal, and the semilocal search for the defect's structures."]}}